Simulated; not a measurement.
{"formula": "AuSn4", "space_group": "Ccce", "property": "relaxed structure and ground state", "method": {"name": "OFR2", "program": "VASP 6.6.1", "in_general": "The crystal is relaxed with density functional theory in VASP, a plane-wave PAW code, using OFR2, a meta-GGA functional that takes the density's Laplacian in place of the orbitals' kinetic energy, with spin. DFT starts from a learned potential's guess (PET-MAD or PET-OMat) where that lies near the starting structure, and from the starting structure too where the guess goes far. A few collinear magnetic orders are tried wherever a moment survives, and the relaxation keeps the starting symmetry unless such an order lowers it. All this is at 0 K, for perfectly ordered crystals, without zero-point energy, spin–orbit coupling, a Hubbard U or long-range dispersion forces. VASP gives the energies, forces and stresses, and our own optimiser moves the atoms and the cell, with the stress corrected for the finite cutoff. In our tests 14 of 17 magnets with up to four atoms gave a result, for 4 to 38 core-hours each, and most larger ones hadn't after three hours on 16 CPUs. Its stress missed its energy's slope by enough to move the volumes of elemental H, Mn and Fe by 4 to 5%, and its forces on Zr were noisy by up to 0.08 eV/Å. Two elements that it doesn't take here converged in it to energies that seem too low by over 0.1 eV per atom, and a compound could do the same.", "caveats": ["In our tests this functional took one or more elements, which it isn't run on, to energies that seem too low by over 0.1 eV per atom. A compound could do the same."]}, "values": {"volume_Å3_per_atom": 24.78, "density_g_per_cm3": 9.0, "formation_energy_eV_per_atom": -0.035, "band_gap_eV": 0.0, "magnetic_order": "none"}, "structure": {"origin_choice": 2, "cell": {"a": 6.49, "b": 11.787, "c": 6.478}, "sites": [["Au", "4a", 0, 0.25, 0.25], ["Sn", "16i", 0.1643, 0.1186, 0.5842]], "relaxed_in": "OFR2", "starting_structure": "a calculated one from the Materials Project", "before_relaxation": {"space_group": "Ccce", "origin_choice": 2, "cell": {"a": 6.494, "b": 11.966, "c": 6.567}, "sites": [["Au", "4a", 0, 0.25, 0.25], ["Sn", "16i", 0.1645, 0.119, 0.5827]]}}, "measured": ["Measured at an unlisted temperature, in space group Aea2: a = 6.512 Å, b = 6.516 Å and c = 11.707 Å (Journal of the Less Common Metals, 1984; COD 1510307). The relaxed volume is 0.2% smaller. The relaxed crystal is more symmetric than the measured one: its cell's shape differs by strains of up to 0.8%, and its atoms are displaced by up to 0.09 Å."], "notes_on_the_results": {"notes": ["Relaxed AuSn₄: space group Ccce, 10 atoms in the primitive cell, 24.78 Å³ per atom, 9.00 g/cm³", "Neighbours: Au has 8 Sn (4 at 2.87 and 4 at 2.88 Å) [square antiprism]. Sn has 2 Au at 2.87 and 2.88 Å and 7 Sn (2 at 3.01 to 3.03 and 5 at 3.42 to 3.47 Å).", "Formation energy: −0.035 eV per atom, from fcc Au (space group Fm-3m) and grey Sn (space group Fd-3m).", "Magnetism: no moments survive from a start with parallel spins.", "Band gap (OFR2): none, so it is a metal. The density of states at the Fermi level, averaged over about 0.1 eV, is 0.41 per eV per atom."]}, "run_times": {"this_calculation": ["The learned potential PET-MAD, first guess at the structure, which DFT may not use (10 atoms): 12 s on 4 vCPUs (AMD EPYC).", "VASP, OFR2 single point (10 atoms, 3×3×3 k-mesh, spin-polarised, light settings): 6.4 min on 4 vCPUs (AMD EPYC).", "VASP, OFR2 single point (10 atoms, 200 k-points): 5.7 min on 16 vCPUs (AMD EPYC).", "The learned potential PET-OMat, finite-difference Hessian to precondition DFT's relaxation, 2 runs (10 atoms): 7 to 13 s each on 4 vCPUs.", "VASP, OFR2 relaxation, 2 runs (10 atoms): 27 min (200 k-points, 4 steps) and 36 min (96 k-points, 9 steps) on 16 vCPUs (AMD EPYC).", "VASP, OFR2 single point with band energies (10 atoms, 200 k-points, bands at 100 k-points): 9.7 min on 16 vCPUs (AMD EPYC).", "Together these used 21 vCPU-hours."]}}